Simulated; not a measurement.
{"formula": "BaCuSbSe3", "space_group": "P2_1/m", "property": "spin–orbit splittings at the band edges", "method": {"name": "r²SCAN with spin–orbit coupling", "program": "dft", "known_error": "In our tests on 11 semiconductors with no atom heavier than tellurium, r²SCAN's split-off energies were typically 5% under the measured ones (in Carrier and Wei, arXiv:cond-mat/0403409), while its gaps are usually too narrow, and its spin splittings have had only one test against measurement (Sakano et al., arXiv:1205.3005)."}, "notes": ["The bands, and so the gap, were made self-consistent with spin–orbit coupling, with no atom moved.", "The crystal has an inversion, which with time reversal keeps every level twofold, so no band's spins are split.", "Coordinates of k are in the reciprocal axes of the conventional cell.", "The remaining notes are on the crystal's structure and ground state.", "r²SCAN+rVV10 puts Cu's and Ag's filled d levels too high, so such a compound's gap is typically 0.6 to 1.1 eV too narrow, and can close."], "values": {"r²SCAN_gap_without_the_coupling_eV": 0.74, "r²SCAN_gap_with_the_coupling_eV": 0.66, "valence_top_at": "zone-boundary point k = (0, 0, 0.5)", "conduction_bottom_at": "zone-boundary point k = (0.5, 0, 0)", "valence_spin_splitting_meV": 0, "valence_spin_splitting_coefficient_α_eV_Å": 0, "conduction_spin_splitting_meV": 0, "conduction_spin_splitting_coefficient_α_eV_Å": 0}, "structure": {"cell": {"a": 8.827, "b": 4.147, "c": 9.121, "beta": 105.07}, "sites": [["Ba", "2e", 0.1887, 0.25, 0.2479], ["Cu", "2e", 0.0717, 0.25, 0.5805], ["Sb", "2e", 0.6688, 0.25, 0.1545], ["Se", "2e", 0.1117, 0.25, 0.8658], ["Se", "2e", 0.5512, 0.25, 0.8268], ["Se", "2e", 0.7861, 0.25, 0.4733]], "relaxed_in": "r²SCAN+rVV10", "starting_structure": "a calculated one from the Alexandria database"}, "ground_state": {"method": "r²SCAN+rVV10", "program": "dft", "energy_above_hull_meV_per_atom": 47, "magnetic_order": "none"}, "notes_on_the_results": {"notes": ["Without the coupling, neither edge is a threefold level that lies clear of the other bands, so no split-off energy is given.", "The remaining notes are on the crystal's structure and ground state.", "The crystal lies 47 meV per atom above another structure of this formula, one built by analogy with a form of BaCuSbS₃, in space group Pbam."]}, "run_times": {"this_property": ["r²SCAN single point, 2 runs (12 atoms): 12 s (36 k-points) and 24 s (120 k-points) on 4 vCPUs (AMD EPYC).", "r²SCAN single point with band energies, 2 runs (12 atoms, 72 k-points): 10 s (bands at 34 k-points) and 20 s (bands at 142 k-points) on 16 vCPUs (AMD EPYC).", "r²SCAN single point with band energies (12 atoms, 72 k-points, bands at 22 k-points): 27 s on 4 vCPUs (AMD EPYC).", "r²SCAN+SOC single point with band energies (12 atoms, 48 k-points, with a search for the band edges over many further k-points): 20 s on 16 vCPUs (AMD EPYC).", "Together these used 18 vCPU-minutes."]}}